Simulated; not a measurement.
{"formula": "La2Mn2Cu15", "space_group": "R-3m", "property": "orbital make-up of the electronic states", "method": {"name": "r²SCAN, with Löwdin's projections of the states", "program": "our DFT code", "known_error": "In our tests on 61 crystals, our DFT code and VASP agreed within 0.05 eV on a centre and 1 point on a share nine times in ten, but another choice of orbitals often changes a share by 10 to 60% of itself, and typically moves a centre by 0.1 eV, or by 0.3 for an early metal's d and 0.7 for a metal's p."}, "notes": ["Our DFT code projects the states on free atoms' orbitals, made orthogonal by Löwdin's method, and our own script averages over energy, so counts and shares are approximate.", "A shell's centre is the mean energy of the middle 80% of its filled states, over all its element's atoms, and its marks are the means around their 10% and 90% points. Its count includes its share of the bonds, so a formally empty shell has one too.", "Energies are from the Fermi level, and states are counted down to −12 eV, or −17 for La 5d. A shell may have gaps between its marks, so its centre is a mean and needn't be a level. Weight in a distant band can pull a mark far out, and the centre too.", "Densities of states are of both spins, and are converged to about 5%, except beside narrow peaks and in dips. Those at the Fermi level are averaged over about 0.1 eV, so beside a steep edge they take in its tail.", "The d shell of La is wide enough to take in part of the neighbours' states, so its weight in the filled states and at the Fermi level can be too high.", "The f shell of La is empty in the free atom, so its count is mixed in from other states, and its weight in the filled states and at the Fermi level depends much on the projection.", "The remaining notes are on the crystal's structure and ground state.", "r²SCAN can give a metal moments that are too large, or that the real one lacks, and can choose the wrong order."], "caution": "Some of these results are doubtful; see the notes after them.", "values": {"filled_shells": {"La 5d": {"electrons_per_atom": 2.5, "centre_eV": -2.71, "lower_mark_eV": -5.6, "upper_mark_eV": -0.3}, "La 4f": {"electrons_per_atom": 0.2, "centre_eV": -2.4, "lower_mark_eV": -4.5, "upper_mark_eV": -0.3}, "Mn 3d": {"electrons_per_atom": 5.6, "centre_eV": -3.5, "lower_mark_eV": -5.1, "upper_mark_eV": -1.5}, "Cu 3d": {"electrons_per_atom": 9.7, "centre_eV": -3.24, "lower_mark_eV": -4.5, "upper_mark_eV": -2.2}}, "states_at_the_fermi_level_per_eV_per_atom": 0.52, "mean_states_per_eV_per_atom_in_ranges_from_the_fermi_level": {"−1.5 to 0 eV": 0.39, "−0.3 to 0 eV": 0.44, "0 to 0.3 eV": 0.59, "0 to 1.5 eV": 0.59}, "shares_at_the_fermi_level_percent": {"La 5d": 26, "Cu 3d": 19, "Mn 3d": 11, "La 4f": 2, "the rest": 42}, "states_at_the_fermi_level_per_eV_per_atom_of_its_element": {"La 5d": 1.3, "La 4f": 0.079, "Mn 3d": 0.52, "Cu 3d": 0.13}}, "structure": {"cell": {"a": 8.609, "c": 12.716}, "sites": [["La", "6c", 0, 0, 0.3469], ["Mn", "6c", 0, 0, 0.0963], ["Cu", "9d", 0.5, 0, 0.5], ["Cu", "18f", 0.2905, 0, 0], ["Cu", "18h", 0.1646, 0.8354, 0.1776]], "relaxed_in": "r²SCAN", "starting_structure": "a calculated one from the Alexandria database"}, "ground_state": {"method": "r²SCAN", "program": "our DFT code", "energy_above_hull_meV_per_atom": 22, "magnetic_order": "antiferromagnetic"}, "notes_on_the_results": {"notes": ["Within 1.5 eV of the Fermi level the density of states, per eV and atom and averaged over about 0.1 eV, is highest (0.74) at +1.35 eV. Within 1.5 eV of the Fermi level it is lowest (0.34) at −1.10 eV.", "The rest of the states lies in shells that aren't named, such as most elements' outer s, or in no orbital, as between the atoms. At the Fermi level it is so large that the named shells are a poor description. Most metals' empty p shells aren't projected on, so their neighbours' counts and shares take in part of that weight."]}, "run_times": {"this_property": ["Our DFT code, r²SCAN single point with density of states (19 atoms, 6×6×6 k-mesh, 10×10×10 k-mesh for the density of states, spin-polarised): 5.2 min on 16 vCPUs (Intel Xeon)."]}}